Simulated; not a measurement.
{"formula": "As4S3", "space_group": "Pnma", "property": "relaxed structure and ground state", "method": {"name": "OFR2", "program": "VASP 6.6.1", "in_general": "The crystal is relaxed with density functional theory in VASP, a plane-wave PAW code, using OFR2, a meta-GGA functional that takes the density's Laplacian in place of the orbitals' kinetic energy, with spin. DFT starts from a learned potential's guess (PET-MAD or PET-OMat) where that lies near the starting structure, and from the starting structure too where the guess goes far. A few collinear magnetic orders are tried wherever a moment survives, and the relaxation keeps the starting symmetry unless such an order lowers it. All this is at 0 K, for perfectly ordered crystals, without zero-point energy, spin–orbit coupling, a Hubbard U or long-range dispersion forces. VASP gives the energies, forces and stresses, and our own optimiser moves the atoms and the cell, with the stress corrected for the finite cutoff. In our tests 14 of 17 magnets with up to four atoms gave a result, for 4 to 38 core-hours each, and most larger ones hadn't after three hours on 16 CPUs. Its stress missed its energy's slope by enough to move the volumes of elemental H, Mn and Fe by 4 to 5%, and its forces on Zr were noisy by up to 0.08 eV/Å. Two elements that it doesn't take here converged in it to energies that seem too low by over 0.1 eV per atom, and a compound could do the same.", "caveats": ["In our tests this functional took one or more elements, which it isn't run on, to energies that seem too low by over 0.1 eV per atom. A compound could do the same.", "Another known form has the same space group, so a measurement may be of that."]}, "values": {"volume_Å3_per_atom": 26.78, "density_g_per_cm3": 3.51, "formation_energy_eV_per_atom": -0.101, "band_gap_eV": 1.94, "least_direct_gap_eV": 1.94, "magnetic_order": "none"}, "structure": {"cell": {"a": 9.197, "b": 7.956, "c": 10.249}, "sites": [["As", "4c", 0.0184, 0.25, 0.0768], ["As", "4c", 0.159, 0.25, 0.5563], ["As", "8d", 0.1495, 0.5928, 0.7773], ["S", "4c", 0.3969, 0.25, 0.6104], ["S", "8d", 0.1654, 0.0376, 0.4106]], "relaxed_in": "OFR2", "starting_structure": "a measured one from the Crystallography Open Database", "before_relaxation": {"space_group": "Pnma", "cell": {"a": 9.12, "b": 7.99, "c": 10.1}, "sites": [["As", "4c", 0.0188, 0.25, 0.0697], ["As", "4c", 0.1575, 0.25, 0.5587], ["As", "8d", 0.1466, 0.5966, 0.7838], ["S", "4c", 0.3921, 0.25, 0.617], ["S", "8d", 0.1674, 0.0402, 0.4149]]}}, "measured": ["Measured at an unlisted temperature: a = 9.120 Å, b = 7.990 Å and c = 10.100 Å (Journal of the Chemical Society A: Inorganic, Physical, Theoretical, page 1800, 1970; COD 9012835). The relaxed volume is 1.9% larger. In the measured cell, the relaxed fractional coordinates put every atom within 0.08 Å of its measured place."], "notes_on_the_results": {"notes": ["Relaxed As₄S₃: space group Pnma, 28 atoms in the primitive cell, 26.78 Å³ per atom, 3.51 g/cm³", "Neighbours: As1 has 1 S at 2.22 Å and 2 As at 2.49 Å. As2 has 3 S at 2.26 Å [AsS₃ trigonal pyramid]. As3 has 1 S at 2.23 Å and 2 As at 2.49 and 2.50 Å. S1 has 2 As at 2.22 and 2.26 Å (106° apart). S2 has 2 As at 2.23 and 2.26 Å (106° apart).", "The strongest bonds, judged by their lengths, form separate As₄S₃ groups, and the shortest contact between those is As–S at 3.51 Å.", "DFT ends in this structure both from the starting structure and from a learned potential's guess.", "Formation energy: −0.101 eV per atom, from grey As (space group R-3m) and orthorhombic S₈ (space group Fddd).", "Magnetism: no moments survive from a start with parallel spins.", "Band gap (OFR2): 1.94 eV, direct, at Γ."]}, "run_times": {"this_calculation": ["VASP, OFR2 single point, 2 runs (28 atoms, 8 k-points, spin-polarised, light settings): 3.9 to 10 min each on 16 vCPUs (AMD EPYC).", "The learned potential PET-OMat, finite-difference Hessian to precondition DFT's relaxation, 4 runs (28 atoms): 10 to 13 s each on 4 vCPUs, summing to 45 s.", "VASP, OFR2 relaxation, 3 runs (28 atoms): from 22 min (4 k-points, 7 steps) to 3.8 h (8 k-points, 18 steps) on 16 vCPUs, summing to 5.1 h.", "VASP, OFR2 relaxation (28 atoms, 36 k-points, 5 steps): 37 min on 32 vCPUs (AMD EPYC).", "VASP, OFR2 single point with band energies (28 atoms, 3×3×3 k-mesh, bands at 51 k-points): 23 min on 16 vCPUs (AMD EPYC).", "Together these used 112 vCPU-hours."]}}